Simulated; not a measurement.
{"formula": "Rb2LiLuBr6", "space_group": "Fm-3m", "property": "effective masses", "method": {"name": "r²SCAN+rVV10 without spin–orbit coupling or phonons, as the bare bands' conductivity masses, averaged over each edge's carriers at 300 K", "program": "The DFT code and BoltzTraP2 26.3.1", "known_error": "In our tests against HSE06 with spin–orbit coupling, r²SCAN's mean masses were 8% off for the electrons of 12 semiconductors and 13% off for the holes of nine, which were mostly too light."}, "notes": ["The distance to the next band is the least at one k-point, among the states within 0.1 eV of the edge.", "Spin–orbit coupling splits a degenerate valence top, and in our tests on nine cubic crystals made the holes' density-of-states mass 1.8 times lighter.", "The remaining notes are on the crystal's structure and ground state.", "The gap of a halide in r²SCAN+rVV10 is typically 25 to 35% too narrow, by our tests."], "structure": {"cell": {"a": 10.766}, "sites": [["Rb", "8c", 0.25, 0.25, 0.25], ["Li", "4a", 0, 0, 0], ["Lu", "4b", 0.5, 0.5, 0.5], ["Br", "24e", 0.2483, 0, 0]], "relaxed_in": "r²SCAN+rVV10", "starting_structure": "a calculated one from the Alexandria database"}, "values": {"electron_mass_mₑ": 1.5, "electron_density_of_states_mass_mₑ": 3.3, "effective_density_of_conduction_states_at_300_K_per_cm3": 1.5e+20, "conduction_bottom_at": "Γ", "distance_to_the_next_conduction_band_eV": 0.0, "hole_mass_mₑ": 1.5, "hole_density_of_states_mass_mₑ": 6.2, "effective_density_of_valence_states_at_300_K_per_cm3": 3.8e+20, "valence_top_at": "Γ", "distance_to_the_next_valence_band_eV": 0.0}, "ground_state": {"method": "r²SCAN+rVV10", "program": "dft", "energy_above_hull_meV_per_atom": 0, "magnetic_order": "none"}, "notes_on_the_results": {"notes": ["Three bands meet at the conduction bottom, to within 5 meV.", "Three bands meet at the valence top, to within 5 meV."]}, "run_times": {"this_property": ["r²SCAN+rVV10 single point with band energies, 2 runs (10 atoms, 3×3×3 k-mesh): 6 s (bands at 3 k-points) and 10 s (bands at 16 k-points) on 4 vCPUs (Intel Xeon).", "r²SCAN+rVV10 single point with band energies, 4 runs (10 atoms, 3×3×3 k-mesh): from 10 s (bands at 80 k-points) to 15 s (bands at 320 k-points) on 16 vCPUs (Intel Xeon), summing to 49 s.", "BoltzTraP2, band interpolation and Boltzmann transport (10 atoms, 10 bands, 258 irreducible k-points): 10 s on 4 vCPUs (Intel Xeon).", "Together these used 15 vCPU-minutes."]}}